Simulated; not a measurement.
{"formula": "LaY4As5", "space_group": "C2/m", "property": "electric field gradients and quadrupole couplings", "method": {"name": "r²SCAN+rVV10", "program": "dft", "known_error": "In our tests on 74 crystals, 83 quadrupole couplings of various elements lay typically 10% from the measured ones, and within 25% four times in five, though small ones can be far off."}, "notes": ["The gradients are for atoms at rest. Vzz is the tensor's principal value of largest size. A coupling is the size of eQVzz/h, for the isotope's tabulated quadrupole moment Q (Stone, IAEA, INDC(NDS)-0833, 2021). A site's number counts its element's sites in the structure's order."], "caution": "Some of these results are doubtful; see the notes after them.", "values": {"sites": {"La": {"Vzz_1e21_V_per_m2": 0.31, "asymmetry": 0.98, "isotope": "139La", "quadrupole_coupling_size_MHz": 1.54, "highest_NQR_line_MHz": 0.295}, "Y1": {"Vzz_1e21_V_per_m2": 1.15, "asymmetry": 0.06}, "Y2": {"Vzz_1e21_V_per_m2": -0.95, "asymmetry": 0.11}, "As1": {"Vzz_1e21_V_per_m2": -0.17, "asymmetry": 0.15, "Vzz_axis": "at 14° to its shortest bond (to Y)", "isotope": "75As", "quadrupole_coupling_size_MHz": 1.31, "highest_NQR_line_MHz": 0.655}, "As2": {"Vzz_1e21_V_per_m2": -2.12, "asymmetry": 0.18, "Vzz_axis": "along its bonds to La and Y", "isotope": "75As", "quadrupole_coupling_size_MHz": 16.0, "highest_NQR_line_MHz": 8.03}, "As3": {"Vzz_1e21_V_per_m2": 2.4, "asymmetry": 0.15, "Vzz_axis": "towards a neighbouring Y", "isotope": "75As", "quadrupole_coupling_size_MHz": 18.1, "highest_NQR_line_MHz": 9.07}}}, "structure": {"cell": {"a": 13.79, "b": 4.158, "c": 10.191, "beta": 119.48}, "sites": [["La", "2a", 0, 0, 0], ["Y", "4i", 0.2006, 0, 0.7958], ["Y", "4i", 0.4016, 0, 0.5998], ["As", "2c", 0, 0, 0.5], ["As", "4i", 0.2029, 0, 0.3075], ["As", "4i", 0.395, 0, 0.1044]], "relaxed_in": "r²SCAN+rVV10", "starting_structure": "a calculated one from the Alexandria database"}, "ground_state": {"method": "r²SCAN+rVV10", "program": "dft", "energy_above_hull_meV_per_atom": 14, "magnetic_order": "none"}, "notes_on_the_results": {"notes": ["At As1, a coarser mesh of k-points changes the gradient by 15%.", "By Löwdin's projections, As1's p orbital along the axis of Vzz holds 1.37 electrons, and the two across it 1.37 each on average; As2's p orbital along the axis of Vzz holds 1.35 electrons, and the two across it 1.36 each on average; As3's p orbital along the axis of Vzz holds 1.35 electrons, and the two across it 1.34 each on average. These counts move charge from anions to cations, so they compare only between sites with like neighbours, and to about 0.03 electron. In our tests an imbalance of under 0.2 electron followed the gradient poorly.", "At La, Y1 and Y2, a coarser mesh of k-points may change the gradient by up to a quarter, or by 0.04 × 10²¹ V/m² where it is small.", "Where the asymmetry is near 1, Vzz's sign and axis say little."]}, "run_times": {"this_property": ["r²SCAN+rVV10 single point with electric field gradients, 2 runs (10 atoms): 21 s (735 k-points) and 39 s (1,701 k-points) on 16 vCPUs (AMD EPYC).", "r²SCAN+rVV10 single point (10 atoms, 400 k-points): 22 s on 16 vCPUs (AMD EPYC).", "Together these used 22 vCPU-minutes."]}}